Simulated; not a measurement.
{"formula": "La4Sb2PSe", "space_group": "P2/m", "property": "Mössbauer parameters", "of": {"nucleus": "121Sb"}, "method": {"name": "r²SCAN+rVV10", "program": "dft", "known_error": "In our tests its isomer shifts missed 16 measured ones by 0.5 mm/s on average, and its quadrupole couplings missed 83 measured ones of various elements, three of them Sb's, by 10% in the median."}, "notes": ["The parameters are for atoms at rest. Velocities are for the γ ray of 37.13 keV. The coupling is eQVzz, for the ground level's tabulated quadrupole moment Q of −543 mb (Stone, IAEA, INDC(NDS)-0833, 2021). A site's number counts its element's sites in the structure's order.", "The isomer shift is against InSb, from the density at the nucleus by a straight line that is fitted to the measured shifts of 16 sites. In our tests that line put InSb itself at +0.47 mm/s, and not at zero. How well it ranks similar crystals hasn't been tested.", "Spin–orbit coupling is left out, which can move the gradients at and beside Sb. In our tests it moved some heavy elements' by next to nothing, and Bi's in Bi₂Se₃ by over half."], "structure": {"cell": {"a": 7.71, "b": 4.449, "c": 7.71, "beta": 109.31}, "sites": [["La", "2m", 0.2383, 0, 0.7332], ["La", "2n", 0.2471, 0.5, 0.2626], ["Sb", "1a", 0, 0, 0], ["Sb", "1e", 0.5, 0.5, 0], ["P", "1f", 0, 0.5, 0.5], ["Se", "1g", 0.5, 0, 0.5]], "relaxed_in": "r²SCAN+rVV10", "starting_structure": "a calculated one from the Alexandria database"}, "values": {"sites": {"Sb1": {"isomer_shift_mm_per_s": 1.13, "quadrupole_coupling_mm_per_s": -0.69, "Vzz_1e21_V_per_m2": 1.57, "asymmetry": 0.52, "Vzz_axis": "at 44° to its shortest bond (to La)"}, "Sb2": {"isomer_shift_mm_per_s": 1.06, "quadrupole_coupling_mm_per_s": -0.85, "Vzz_1e21_V_per_m2": 1.94, "asymmetry": 0.16, "Vzz_axis": "along c"}}, "mean_isomer_shift_mm_per_s": 1.09}, "ground_state": {"method": "r²SCAN+rVV10", "program": "dft", "energy_above_hull_meV_per_atom": 31, "magnetic_order": "none"}, "notes_on_the_results": {"notes": ["By Löwdin's projections, Sb1's valence shell holds 1.51 s and 3.86 p electrons, of which the p orbital along the axis of Vzz holds 1.29 electrons, and the two across it 1.29 each on average; Sb2's valence shell holds 1.54 s and 3.89 p electrons, of which the p orbital along the axis of Vzz holds 1.30 electrons, and the two across it 1.30 each on average. These counts move charge from anions to cations, so they compare only between sites with like neighbours, and to about 0.03 electron. In our tests an imbalance of under 0.2 electron followed the gradient poorly. In a few test crystals an s electron was worth about −19 mm/s of shift, and a p electron +1."]}, "run_times": {"this_property": ["r²SCAN+rVV10 single point with electric field gradients, 2 runs (8 atoms): 22 s (686 k-points) and 39 s (1,458 k-points) on 16 vCPUs (AMD EPYC).", "r²SCAN+rVV10 single point (8 atoms, 336 k-points): 16 s on 16 vCPUs (AMD EPYC).", "Together these used 21 vCPU-minutes."]}}